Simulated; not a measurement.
{"formula": "In5ICl4", "space_group": "C2/m", "property": "refractive index and optical absorption", "method": {"name": "r²SCAN+rVV10 by independent particles, moved to HSE06's gap, without excitons, local fields, phonons or spin–orbit coupling", "program": "dft", "known_error": "In our tests on 54 crystals with direct gaps over 1.2 eV, it missed the refractive index measured below the gap by 3% on average, while Abbe numbers were about a quarter too high, and absorption near the edge was often only half the measured."}, "notes": ["If p, d or f levels of I form a band edge, spin–orbit coupling mixes them, which can shrink the spread between polarisations.", "The onsets share the error of HSE06's gap. In our tests on 31 oxides and halides of Zn, Cd, Ga, In, Ge, Sn or Sb, HSE06's gap was nearly always narrower than the measured one, by 0.55 eV on average.", "Coordinates of k are in the reciprocal axes of the conventional cell."], "caution": "Some of these results are doubtful; see the notes after them.", "values": {"refractive_index_at_long_wavelengths": 2.66, "electronic_permittivity": 7.1, "refractive_index_at_589_nm": 3.16, "refractive_index_at_589_nm_by_polarisation": {"nearly perpendicular to the ab plane": 2.98, "at 4° from a": 3.12, "along b": 3.36}, "birefringence_at_long_wavelengths": 0.12, "birefringence_at_589_nm": 0.373, "abbe_number": null, "onset_of_direct_absorption_at_1_per_μm_eV": 1.4, "onset_above_band_gap_eV": 0.08, "onset_of_direct_absorption_at_10_per_μm_eV": 2.39, "direct_absorption_at_589_nm_per_μm": 2.7, "efficiency_of_an_ideal_solar_cell_0.5_μm_thick_by_direct_absorption_percent": 28.4}, "structure": {"cell": {"a": 13.623, "b": 4.485, "c": 11.074, "beta": 115.56}, "sites": [["In", "2a", 0, 0, 0], ["In", "4i", 0.199, 0, 0.8538], ["In", "4i", 0.351, 0, 0.5771], ["I", "2c", 0, 0, 0.5], ["Cl", "4i", 0.222, 0, 0.2512], ["Cl", "4i", 0.4688, 0, 0.1753]], "relaxed_in": "r²SCAN+rVV10", "starting_structure": "a calculated one from the Alexandria database"}, "ground_state": {"method": "r²SCAN+rVV10", "program": "dft", "energy_above_hull_meV_per_atom": 58, "magnetic_order": "none"}, "notes_on_the_results": {"notes": ["Every transition is moved up by 0.27 eV, which makes the least direct gap 1.31 eV, as in HSE06. That is also its band gap.", "The transition across r²SCAN+rVV10's least direct gap, at the zone-boundary point k = (0, 0, 0.5), is allowed: its Kane energy 2|p|²/m is 1.65 eV, as a mean over polarisations.", "Some polarisation reaches 1 per μm at 1.32 eV, and at 1.77 eV all of them do, a spread of 0.44 eV. The first polarisation lies at 8° from a and the last along b, 90° apart.", "Up to 8 eV, the mean ε₂, smoothed by 0.1 eV, has peaks of 8.9 at 3.2 eV and 7.5 at 5.2 eV.", "Light of 589 nm lies above the direct gap, so the index there is the real part of a complex one, which we haven't tested and which can change fast with the wavelength. The mean index rises by 0.3994 from 656 to 486 nm, for an Abbe number of 5.4, which doesn't count, since the crystal absorbs at or near those wavelengths.", "Sunlight (AM1.5G) offers 35.6 mA/cm² above the band gap of 1.31 eV, of which a film 500 nm thick on a mirror, with no reflection at its front, absorbs 30.5. With only the radiative loss of a perfect absorber with that gap, a film's efficiency would be 28.4%.", "The remaining notes are on the crystal's structure and ground state.", "The crystal's relaxation moved far from the starting structure.", "At its size, the gap in r²SCAN+rVV10 is typically 20 to 40% too narrow, by our tests, and can be under half the real one."]}, "run_times": {"this_property": ["HSE06 single point with band energies (10 atoms, 54 k-points, bands at 3 k-points): 22 s on 16 vCPUs (Intel Xeon).", "r²SCAN+rVV10 single point with independent-particle optics (10 atoms, 81 k-points, 109 bands, k·p interpolation between the k-points): 75 s on 4 vCPUs (Intel Xeon).", "r²SCAN+rVV10 single point with independent-particle optics (10 atoms, 81 k-points, 1 k-point for the optics, 17 empty bands): 45 s on 4 vCPUs (Intel Xeon).", "Together these used 14 vCPU-minutes."]}}